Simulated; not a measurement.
{"formula": "BiCdPuO6", "space_group": "P-31c", "property": "magnetic ground state among collinear orders", "method": {"name": "r²SCAN+U (U = 1 eV on Pu)", "program": "dft", "known_error": "Our tests don't give its error for the magnetic order of a compound of Np or Pu, and it can choose the wrong order, or give one to a crystal that really has none."}, "notes": ["The moments are spins alone, and a site's is that within a sphere whose radius is about 0.4 of its atom's shortest bond.", "The values with spin–orbit coupling rest on a further run, with no atom moved and the spins started along c. All the others leave it out. A small change in an actinide's spin doesn't show that the coupling matters little.", "The moments on plutonium are the spins alone, without the orbital moment, which opposes the spin and is usually as large or larger. The real moments on plutonium, and their order, may be quite different, or they may vanish.", "With spin–orbit coupling a gap in r²SCAN+U is usually too narrow, so it needn't be nearer the real one than the gap without."], "caution": "Some of these results are doubtful; see the notes after them.", "values": {"magnetic_order": "antiferromagnetic", "kind_of_order_is_decided_in_this_method": true, "net_moment_μB_per_formula_unit": 0.0, "site_moments_μB": {"Pu": [1.3, -1.3], "O": [0.08, -0.08]}, "with_spin_orbit": {"sizes_of_spin_moments_μB": {"Pu": 1.17}}, "without_it_on_the_same_k_points": {"sizes_of_spin_moments_μB": {"Pu": 1.3}}, "list_of_orders": [{"order": "the ground state's order (spins opposed in 2/3 of the Pu–Pu pairs at 5.63 Å and 2/3 at 5.79 Å)", "energy_meV_per_magnetic_atom": -0.9}, {"order": "spins opposed in half of the Pu–Pu pairs at 5.63 Å and 2/3 at 5.79 Å", "energy_meV_per_magnetic_atom": -0.8}, {"order": "spins opposed in 1/3 of the Pu–Pu pairs at 5.63 Å and 2/3 at 5.79 Å", "energy_meV_per_magnetic_atom": -0.7}, {"order": "spins opposed in all of the Pu–Pu pairs at 5.63 Å and none at 5.79 Å", "energy_meV_per_magnetic_atom": -0.5}, {"order": "parallel spins", "energy_meV_per_magnetic_atom": 0}]}, "structure": {"cell": {"a": 5.792, "c": 9.048}, "sites": [["Bi", "2c", "1/3", "2/3", 0.25], ["Cd", "2b", 0, 0, 0], ["Pu", "2d", "2/3", "1/3", 0.25], ["O", "12i", 0.0428, 0.3722, 0.6302]], "relaxed_in": "r²SCAN+U (U = 1 eV on Pu)", "starting_structure": "a calculated one from the Alexandria database"}, "ground_state": {"method": "r²SCAN+U", "program": "dft", "energy_above_hull_meV_per_atom": 179}, "notes_on_the_results": {"notes": ["By their coarse meshes of k-points, the list's energies can be several meV off.", "The lowest orders that were compared lie within 1 meV per magnetic atom of each other, so in this method the crystal would order only below about 10 K, if at all, unless other pairs of spins couple more strongly.", "Spins are opposed in 2/3 of the Pu–Pu pairs at 5.63 Å and in 2/3 at 5.79 Å. The spins form alternating (110) layers, 2.9 Å apart.", "This is the lowest state found from seven collinear starts. The list's distances and energies, per Pu, are from rougher runs with fewer k-points, on the structure relaxed from parallel spins. With the full k-points, and relaxed only where that promised a gain, this state lies 0.9 meV per Pu below parallel spins. Relaxing this order promised next to no gain, so its structure is the one to which the parallel start relaxed. The list leaves out further states, from −0.3 up.", "The electrons with a U may settle in several states, and this is the lowest that a search found in this cell.", "The ground state's band edges weren't searched for again with spin–orbit coupling, so its gap with that may be too wide."]}}